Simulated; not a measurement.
{"formula": "Rh2PtZn3", "space_group": "P-3m1", "property": "Bader charges", "method": {"name": "r²SCAN, with Bader's analysis of the density", "program": "our DFT code", "known_error": "In our tests on over 100 crystals, our DFT code's and VASP's mean charges of an element differed by 0.01 e in the median, and by about 0.3 e at most, in perchlorates, where our DFT code's match a calculation with all the electrons."}, "notes": ["Sites are numbered by element in the order of the structure's list, and are given only where an element's atoms differ by 0.05 e or more.", "A Bader charge is not an oxidation state: in a salt it's usually smaller, and in an alloy it also counts how the atoms share the space.", "Our own script averages the atoms' charges, and gives any maximum of the density on a bond between two like atoms of a non-metal or metalloid to those atoms.", "Electrons between the atoms, as in an electride, count as an atom's unless the density has a maximum there.", "The values leave out spin–orbit coupling."], "structure": {"cell": {"a": 4.244, "c": 10.398}, "sites": [["Rh", "1a", 0, 0, 0], ["Rh", "1b", 0, 0, 0.5], ["Rh", "2d", "1/3", "2/3", 0.1673], ["Pt", "2d", "1/3", "2/3", 0.6672], ["Zn", "2c", 0, 0, 0.2473], ["Zn", "2d", "1/3", "2/3", 0.4167], ["Zn", "2d", "1/3", "2/3", 0.9193]], "relaxed_in": "r²SCAN", "starting_structure": "a calculated one from the Alexandria database"}, "values": {"mean_charges_e": {"Rh": -0.42, "Pt": -0.8, "Zn": 0.55}, "charges_of_unlike_sites_e": {"Rh1": -0.49, "Rh2": -0.35, "Rh3": -0.41, "Zn1": 0.55, "Zn2": 0.58, "Zn3": 0.5}, "mean_basin_volumes_Å3": {"Rh": 16.1, "Pt": 18.4, "Zn": 10.2}}, "ground_state": {"method": "r²SCAN", "program": "our DFT code", "energy_above_hull_meV_per_atom": 0, "magnetic_order": "none"}, "run_times": {"this_property": ["Our DFT code, r²SCAN single point with Bader charges (12 atoms, 576 k-points): 48 s on 4 vCPUs (Intel Xeon)."]}}